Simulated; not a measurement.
{"formula": "Mg3ZnS4", "space_group": "P-43m", "property": "point defect", "of": {"defect": "Mg on Zn's site"}, "method": {"name": "DD-RSH-CAM supercell at one k-point, with the atoms held where r²SCAN left them after a search in PBEsol, and corrected for its size", "program": "VASP 6.6.1, with our DFT code for the band gap and the permittivities, and pydefect 0.10.1 for the correction"}, "notes": ["VASP then ran DD-RSH-CAM on four of the defect's structures and on the perfect cell, with the atoms held. Those are the states that were stable in r²SCAN or might become so, and the hybrid hasn't tested any other charge. The valence-band top is the perfect cell's highest level, moved by r²SCAN's step from its k-point to the true top, and the gap of 5.1 eV is DD-RSH-CAM's by our DFT code. DD-RSH-CAM's share of exact exchange falls from 100% at short range to 24% at long range, which is the inverse of the crystal's electronic permittivity, and is half way between at 0.4 Å.", "An electron that might trap itself beside it wasn't sought. This Mg has no valence electron left to give once the defect's charge is 0, so at +2 the further holes are on the host's atoms. Only the nearest neighbours are listed, so longer bonds may be left out.", "The remaining notes are on the crystal's structure and ground state.", "The gap in r²SCAN is typically 20 to 30% too narrow, by our tests."], "caution": "Some of these results are doubtful; see the notes after them.", "values": {"host_band_gap_eV": 5.1, "stable_charges": null, "transition_levels": [{"charges": "+2/0", "above_valence_band_eV": null, "below_conduction_band_eV": null}]}, "structure": {"cell": {"a": 5.594}, "sites": [["Mg", "3c", 0, 0.5, 0.5], ["Zn", "1a", 0, 0, 0], ["S", "4e", 0.2437, 0.2437, 0.2437]], "relaxed_in": "r²SCAN", "starting_structure": "a calculated one from the Alexandria database"}, "ground_state": {"method": "r²SCAN", "program": "our DFT code", "energy_above_hull_meV_per_atom": 35, "magnetic_order": "none"}, "notes_on_the_results": {"notes": ["Charges from +2 to −2 were calculated, in a supercell of 48 atoms whose images lie 9.7 Å apart. There, at one mean-value k-point, away from Γ, VASP relaxed 17 defect structures with PBEsol, and then, with r²SCAN, the best at each charge that the defect held. A relaxation stops, often at its first step in the second functional, once it is predicted to gain under 4 meV more in the first or 8 meV in the second, and that gain is counted. One that runs out of steps may have up to 50 meV left. The size correction (after Kumagai and Oba) uses a static permittivity of 6.8.", "As the Fermi level rises through the gap, the defect's charge seems to go from +2 to 0. (+2/0) isn't settled: at a charge of +1, no state was found that holds its electron, but with a calculated band mass of 0.27 free-electron masses that would be bound too tightly for a hydrogen-like model. Whatever that state's energy, the charges +2 and 0 cross 0.45 eV above the valence-band top and 4.65 eV below the conduction-band bottom. The charge of 0 may not be stable at all, since the state at a charge of +1 may lie lower. No negative state was found to be stable in the gap.", "Counting from the valence-band top, the study from r²SCAN's energies, in HSE06's gap of 4.1 eV, has no level in the gap.", "At a charge of 0, it has 4 S at 2.46 Å, where Zn had 4 S at 2.36 Å. At a charge of +2, it has 4 S at 2.34 to 2.49 Å, where Zn had 4 S at 2.36 Å, and lies 0.6 Å off the site, and 2 S atoms have moved 0.9 Å off their sites, and two S have formed a bond of 2.13 Å.", "At a charge of +2, DD-RSH-CAM leaves a force of 0.7 eV/Å, net of any in the perfect cell, on an atom, so that state might gain up to some tenths of an eV by relaxing."], "on_the_method": {"known_error": "This sort of defect wasn't checked systematically, but donors' levels deeper than 0.1 eV were 0.4 eV from measured ones on average, and anion vacancies' 0.2 eV."}}, "run_times": {"this_property": ["Our DFT code, r²SCAN DFPT permittivity and Born charges with their ground state (8 atoms, 54 k-points, further k-points of its own for the field's response): 15 s on 4 vCPUs (AMD EPYC).", "Our DFT code, RPA@r²SCAN dielectric matrix at one q-point with its ground state (8 atoms, 4 k-points, 730 empty bands, 150 eV screening cutoff): 6 s on 16 vCPUs (AMD EPYC).", "Our DFT code, DD-RSH-CAM single point (8 atoms, 32 k-points): 12 s on 16 vCPUs (AMD EPYC).", "Our DFT code, r²SCAN single point (8 atoms, 54 k-points): 2 s on 4 vCPUs (AMD EPYC 9R45).", "Our DFT code, HSE06 single point (8 atoms, 32 k-points): 11 s on 16 vCPUs (AMD EPYC).", "Our DFT code, r²SCAN single point with band energies (8 atoms, 108 k-points, bands at 4 k-points): 6 s on 4 vCPUs (AMD EPYC).", "Our DFT code, r²SCAN DFPT Γ-point phonons, permittivity and Born charges with their ground state (8 atoms, 54 k-points, further k-points of its own for the field's response): 38 s on 4 vCPUs (AMD EPYC).", "pydefect, finite-size charge corrections, 23 runs: 2 to 4 s each on 4 vCPUs (AMD EPYC), summing to 60 s.", "Its runs, timed or not, include those on the perfect crystal, and the semilocal search for the defect's structures."]}}